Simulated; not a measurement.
{"title": "P in place of As, by its depth in AlAs(001)-c(4×4)β", "sort": "surface segregation", "process": "epitaxy on AlAs from the vapour, or its doping, pretreatment or contamination", "equation": "P (deep) + As (shallow) → P (shallow) + As (deep)", "surface": "AlAs(001)-c(4×4)β: blocks of three As dimers on a whole layer of As. It is clean.", "series": [{"series": "surface segregation, as the crystal changes (dopant: P; its sublattice: anion sites; face: (001)-c(4×4)β; cover: none)", "what_changes": "the crystal", "here": "AlAs"}, {"series": "surface segregation, as the face changes (dopant: P; its sublattice: anion sites; crystal: AlAs; cover: none)", "what_changes": "the face", "here": "(001)-c(4×4)β"}, {"series": "surface segregation, as the dopant changes (its sublattice: anion sites; crystal: AlAs; face: (001)-c(4×4)β; cover: none)", "what_changes": "the dopant", "here": "P"}], "method": {"slab": "The slab has 14 atomic layers, and was built at the bulk's r²SCAN+rVV10 lattice constants. Its lowest two layers are held, as is the underside's ending of H on three dangling bonds in four. The top's reconstruction and cover were chosen, and weren't tested against others. The dopant was relaxed from the lattice's sites. No other form, such as an interstitial, was searched for. For this record DFT relaxed all but the 28 held atoms of the slab's 122 (Al₄₈As₆₁PH₁₂), in a periodic cell of 11.33 by 11.33 Å at 90° (1.28 nm²) that is 32.5 Å high.", "dft": "Plane-wave PAW DFT in our DFT code, with a cutoff of 510 eV (around which the plane waves fade out), a 2×2 mesh of k-points shifted from Γ by 0.5 and 0.5 of a step, Gaussian smearing of 0.02 eV and a dipole correction. Structures were converged on r²SCAN+rVV10's own forces, to 0.03 eV/Å unless a doubt says otherwise, by our optimiser, in which a learned potential only chooses the next point. Each energy is then a single point with a search for lower electronic states, magnetic ones included. The values in HSE06-D3(BJ), rev-vdW-DF2, RPBE and ωB97M-V are such single points on r²SCAN+rVV10's structures, and not those methods' own minima or saddles. RPBE has no dispersion term, so can put a state that dispersion binds, as it does a large adsorbed molecule, far too high.", "search": "Each slab was relaxed by DFT from the built lattice, with no search for rebuilt forms, so a lower form may exist."}, "known_errors": ["This sort of step missed our check against measurements. Against 6 measured segregation enthalpies on Si(001) and Ge(001), r²SCAN+rVV10 was off by 0.29 eV on average (53% of their mean size), and too low in 4. On the same structures the error was 0.30 eV (53%) in HSE06-D3(BJ), 0.26 eV (47%) in rev-vdW-DF2, 0.28 eV (51%) in RPBE. Of 9 differences over 0.3 eV between those cases, r²SCAN+rVV10 had the right sign in 8, and was off by 0.39 eV (72%) on average. The references are all one laboratory's, from growth that may not have reached equilibrium, and no compound was checked.", "On our structures, mostly of non-metals, VASP's single points repeated 133 of r²SCAN+rVV10's barriers to 0.008 eV on average (1% of their mean size), and 159 reaction energies to 0.012 eV (1%). A finer k-mesh moved such values by under 0.01 eV on average (under 1%), and by 0.17 eV at most.", "Segregation energies can depend more on the k-mesh than that average, where the dopant gives a carrier. A dopant can also give its carrier to the surface's own states, and its energy then needn't have levelled off by the deep reference's layer.", "Energies are electronic ones, extrapolated to no smearing, with no zero-point, thermal or entropy terms and no spin–orbit coupling. They hold for this slab and coverage, and the slab's size wasn't varied for this case."], "values": [{"quantity": "segregation energy to the top atomic layer", "definition": "The neutral slab's energy with the P atom there, less that with it in the eighth atomic layer, so it's negative where the shallower site is favoured. There is one P atom to 128 Å² of the face, so neither state is the dilute bulk's. Where a layer has several such sites, the lowest counts.", "eV": {"r²SCAN+rVV10": 0.51, "HSE06-D3(BJ)": 0.49, "rev-vdW-DF2": 0.55, "RPBE": 0.56, "ωB97M-V": 0.46}, "agreement": "The slab's 4 methods with dispersion agree on the sign, and span 0.09 eV, or 18% of r²SCAN+rVV10's value. RPBE, without dispersion, has the same sign as r²SCAN+rVV10."}, {"quantity": "segregation energy to the second atomic layer (a fourfold site next to two anions)", "definition": "As for the value before, at this site.", "eV": {"r²SCAN+rVV10": 0.14, "HSE06-D3(BJ)": 0.13, "rev-vdW-DF2": 0.16, "RPBE": 0.17, "ωB97M-V": 0.11}, "agreement": "The slab's 4 methods with dispersion agree on the sign, and span 0.05 eV, or 36% of r²SCAN+rVV10's value. RPBE, without dispersion, has the same sign as r²SCAN+rVV10."}, {"quantity": "segregation energy to the second atomic layer (a threefold site next to one anion)", "definition": "As for the value before, at this site.", "eV": {"r²SCAN+rVV10": 0.25, "HSE06-D3(BJ)": 0.25, "rev-vdW-DF2": 0.28, "RPBE": 0.27, "ωB97M-V": 0.24}, "agreement": "The slab's 4 methods with dispersion agree on the sign, and span 0.04 eV, or 16% of r²SCAN+rVV10's value. RPBE, without dispersion, has the same sign as r²SCAN+rVV10."}, {"quantity": "segregation energy to the fourth atomic layer", "definition": "As for the value before, at this site.", "eV": {"r²SCAN+rVV10": -0.09, "HSE06-D3(BJ)": -0.1, "rev-vdW-DF2": -0.09, "RPBE": -0.09, "ωB97M-V": -0.1}, "agreement": "The slab's 4 methods with dispersion agree on the sign, and span 0.01 eV. RPBE, without dispersion, has the same sign as r²SCAN+rVV10."}, {"quantity": "segregation energy to the sixth atomic layer", "definition": "As for the value before, at this site.", "eV": {"r²SCAN+rVV10": 0.01, "HSE06-D3(BJ)": 0.01, "rev-vdW-DF2": 0.01, "RPBE": 0.01, "ωB97M-V": 0.01}, "agreement": "The slab's 4 methods with dispersion agree on the sign, and span 0.00 eV."}], "states": {"about": "All of these are r²SCAN+rVV10's, unless a key names another method. An atom's number is its place in the cell, and a bonded neighbour is any atom within about 1.3 times the sum of the covalent radii, which at a saddle can be a mere contact. Bader's charges are left out where their basins were doubtful, and on a slab with covalent bonds between like atoms, where their signs can mislead. Löwdin's are on another scale, and are too positive by the electrons that their orbitals miss, as their mean shows. A slab's gap and edges are those of the whole thin slab at its k-points, surface states and underside included, so they aren't the material's own. Those points omit Γ, so they can overstate even the slab's gap, and serve only to compare states. The dipole is the whole cell's, and is positive where its positive end is on top.", "each": [{"state": "P in the top atomic layer", "formula": "Al₄₈As₆₁PH₁₂", "forms_relaxed_by_dft": 2, "bonded_neighbours_Å": {"P2": "As8 2.36, As10 2.38, As3 2.48"}, "loewdin_charges_e": {"P2": 0.03, "mean of all atoms": 0.03}, "gap_eV": {"r²SCAN+rVV10": 1.26, "HSE06-D3(BJ)": 1.73}, "band_edges_from_the_vacuum_eV": {"r²SCAN+rVV10": {"highest_filled": -5.43, "lowest_empty": -4.17}, "HSE06-D3(BJ)": {"highest_filled": -5.67, "lowest_empty": -3.94}}, "dipole_e_Å": -0.42, "positions_Å": "P2 8.84 3.42 25.16; As3 10.61 5.16 25.26; As8 9.89 1.53 24.22; As10 7.14 4.31 23.76"}, {"state": "P in the second atomic layer (a fourfold site next to two anions)", "formula": "Al₄₈As₆₁PH₁₂", "forms_relaxed_by_dft": 1, "bonded_neighbours_Å": {"P10": "Al20 2.35, Al18 2.50, As4 2.39, As2 2.40"}, "loewdin_charges_e": {"P10": -0.04, "mean of all atoms": 0.03}, "gap_eV": {"r²SCAN+rVV10": 1.22, "HSE06-D3(BJ)": 1.69}, "band_edges_from_the_vacuum_eV": {"r²SCAN+rVV10": {"highest_filled": -5.36, "lowest_empty": -4.13}, "HSE06-D3(BJ)": {"highest_filled": -5.59, "lowest_empty": -3.9}}, "dipole_e_Å": -0.37, "positions_Å": "As2 8.76 3.43 25.21; As4 6.16 6.05 25.14; P10 7.11 4.35 23.74; Al18 5.59 2.66 22.71; Al20 8.43 5.59 22.24"}, {"state": "P in the second atomic layer (a threefold site next to one anion)", "formula": "Al₄₈As₆₁PH₁₂", "forms_relaxed_by_dft": 1, "bonded_neighbours_Å": {"P7": "As1 2.33, Al15 2.35, Al18 2.36"}, "loewdin_charges_e": {"P7": -0.28, "mean of all atoms": 0.03}, "gap_eV": {"r²SCAN+rVV10": 1.24, "HSE06-D3(BJ)": 1.71}, "band_edges_from_the_vacuum_eV": {"r²SCAN+rVV10": {"highest_filled": -5.35, "lowest_empty": -4.1}, "HSE06-D3(BJ)": {"highest_filled": -5.59, "lowest_empty": -3.87}}, "dipole_e_Å": -0.36, "positions_Å": "As1 5.20 -0.54 25.22; P7 4.18 1.21 24.08; Al15 2.81 -0.04 22.63; Al18 5.52 2.58 22.70"}, {"state": "P in the fourth atomic layer", "formula": "Al₄₈As₆₁PH₁₂", "forms_relaxed_by_dft": 5, "bonded_neighbours_Å": {"P28": "Al20 2.34, Al22 2.34, Al38 2.37, Al36 2.37"}, "loewdin_charges_e": {"P28": -0.36, "mean of all atoms": 0.03}, "gap_eV": {"r²SCAN+rVV10": 1.26, "HSE06-D3(BJ)": 1.73}, "band_edges_from_the_vacuum_eV": {"r²SCAN+rVV10": {"highest_filled": -5.37, "lowest_empty": -4.1}, "HSE06-D3(BJ)": {"highest_filled": -5.61, "lowest_empty": -3.87}}, "dipole_e_Å": -0.37, "positions_Å": "Al20 8.42 5.66 22.19; Al22 5.66 8.42 22.19; P28 7.04 7.04 20.91; Al36 5.58 5.58 19.74; Al38 8.50 8.50 19.74"}, {"state": "P in the sixth atomic layer", "formula": "Al₄₈As₆₁PH₁₂", "forms_relaxed_by_dft": 2, "bonded_neighbours_Å": {"P42": "Al50 2.38, Al36 2.39, Al34 2.39, Al52 2.40"}, "loewdin_charges_e": {"P42": -0.34, "mean of all atoms": 0.03}, "gap_eV": {"r²SCAN+rVV10": 1.24, "HSE06-D3(BJ)": 1.71}, "band_edges_from_the_vacuum_eV": {"r²SCAN+rVV10": {"highest_filled": -5.36, "lowest_empty": -4.12}, "HSE06-D3(BJ)": {"highest_filled": -5.6, "lowest_empty": -3.89}}, "dipole_e_Å": -0.37, "positions_Å": "Al34 8.41 2.79 19.67; Al36 5.58 5.51 19.67; P42 7.01 4.17 18.31; Al50 5.65 2.82 16.90; Al52 8.41 5.59 16.97"}, {"state": "P in the eighth atomic layer", "formula": "Al₄₈As₆₁PH₁₂", "forms_relaxed_by_dft": 5, "bonded_neighbours_Å": {"P57": "Al51 2.39, Al68 2.39, Al65 2.39, Al50 2.39"}, "loewdin_charges_e": {"P57": -0.35, "mean of all atoms": 0.03}, "gap_eV": {"r²SCAN+rVV10": 1.24, "HSE06-D3(BJ)": 1.71}, "band_edges_from_the_vacuum_eV": {"r²SCAN+rVV10": {"highest_filled": -5.36, "lowest_empty": -4.12}, "HSE06-D3(BJ)": {"highest_filled": -5.6, "lowest_empty": -3.89}}, "dipole_e_Å": -0.37, "positions_Å": "Al50 5.58 2.82 16.83; Al51 2.82 5.57 16.83; P57 4.20 4.21 15.46; Al65 2.83 2.81 14.10; Al68 5.59 5.60 14.10"}]}, "run_times": ["r²SCAN+rVV10 relaxation in our DFT code, with the learned potential PET-MAD choosing the steps, 16 runs (122 atoms): 95 to 420 s each on 16 vCPUs (AMD EPYC, Intel Xeon).", "r²SCAN+rVV10 single point in our DFT code, with a search for lower electronic states, 16 runs (122 atoms): 145 to 759 s each on 16 vCPUs (AMD EPYC, AMD EPYC 9755, Intel Xeon, Intel Xeon 6975P-C).", "rev-vdW-DF2 single point in our DFT code, with a search for lower electronic states, 6 runs (122 atoms): 134 to 351 s each on 16 vCPUs (AMD EPYC, Intel Xeon).", "RPBE single point in our DFT code, with a search for lower electronic states, 6 runs (122 atoms): 87 to 242 s each on 16 vCPUs (AMD EPYC, Intel Xeon).", "HSE06-D3(BJ) single point in our DFT code, with a search for lower electronic states, 4 runs (122 atoms): 1,606 to 4,465 s each on 16 vCPUs (AMD EPYC, Intel Xeon).", "a run of our DFT code that needed more memory, 5 runs (122 atoms): 1,116 to 4,498 s each on 16 vCPUs (AMD EPYC, AMD EPYC 9755, Intel Xeon).", "ωB97M-V single point in our DFT code, with a search for lower electronic states, 6 runs (122 atoms): 78 to 86 s each on one H100.", "HSE06-D3(BJ) single point in our DFT code, with a search for lower electronic states, 2 runs (122 atoms): 30 to 32 s each on one H100."]}